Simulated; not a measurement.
{"formula": "TiMnSi2", "space_group": "Pbam", "property": "relaxed structure and formation energy", "method": {"name": "r²SCAN", "program": "dft", "known_error": "On magnetic metals in our tests, it missed measured formation enthalpies by 0.08 eV per atom and volumes by 2% on average. Its competing phases and elements may have used one too. Put on one zero, their energies agreed within 0.13 meV per atom in nine of ten, but about one magnetic run in fifty ended in another state."}, "notes": ["A learned potential took the relaxation's first steps, and DFT finished it. No distortion of lower symmetry was looked for, except any that an order of spins or orbitals brings, so the crystal may be unstable against one.", "The hull is built from a list of measured and predicted phases of these elements, in the same method. Most of those were relaxed by a learned potential and then loosely by DFT, which in a few left the potential's cell as it was.", "In our tests the cohesive energies of 22 transition metals missed by 0.4 eV per atom on average, and a compound carries its elements' errors in proportion.", "The states at the Fermi level are averaged over about 0.1 eV.", "A label such as Ti1 counts that element's sites, in the structure's order.", "The formation energy is relative to ω-Ti (lower in r²SCAN than its usual form), antiferromagnetic δ-Mn (lower in r²SCAN than its usual form) and diamond Si.", "Our list of phases has no other structure of this formula, so none was compared.", "r²SCAN can give a metal moments that are too large, or that the real one lacks, and can choose the wrong order."], "values": {"formation_energy_eV_per_atom": -0.58, "energy_above_hull_meV_per_atom": 0, "cohesive_energy_eV_per_atom": 4.89, "band_gap_eV": 0.0, "states_at_fermi_level_per_eV_per_atom": 0.31, "unenhanced_sommerfeld_coefficient_mJ_per_K2_per_mol_of_atoms": 0.73, "density_g_per_cm3": 5.01, "volume_Å3_per_atom": 13.17, "magnetic_order": "antiferromagnetic", "kind_of_order_is_decided_in_this_method": true, "net_moment_μB_per_formula_unit": 0.0, "dimensions_of_bonding": 3, "is_polar": false, "nearest_neighbours_Å": {"Mn–Si": 2.3, "Ti–Si": 2.59}, "neighbours": {"Ti1": "7 Si at 2.59 to 2.70 Å, 6 Mn (4 at 2.93 and 2 at 2.98 Å) and 4 Ti (2 at 3.16 and 2 at 3.19 Å)", "Ti2": "8 Si at 2.59 to 2.81 Å, 4 Mn (2 at 2.87, 1 at 2.88 and 1 at 2.92 Å) and 3 Ti (1 at 3.08, 1 at 3.16 and 1 at 3.19 Å)", "Mn1": "6 Si (4 at 2.39 and 2 at 2.43 Å), 2 Mn at 2.49 Å and 4 Ti (2 at 2.87 and 2 at 2.93 Å) [distorted icosahedron]", "Mn2": "6 Si at 2.30 to 2.46 Å, 1 Mn at 2.49 Å and 5 Ti at 2.87 to 2.98 Å [distorted icosahedron]", "Si1": "2 Mn at 2.30 Å, 2 Si at 2.36 and 2.74 Å and 6 Ti (1 at 2.59, 1 at 2.60 and 4 at 2.69 Å)", "Si2": "4 Mn (2 at 2.39 and 2 at 2.41 Å), 5 Ti (2 at 2.59, 1 at 2.67 and 2 at 2.70 Å) and 1 Si at 2.74 Å", "Si3": "2 Mn at 2.32 Å, 2 Si at 2.44 and 2.73 Å and 4 Ti (2 at 2.80 and 2 at 2.81 Å)", "Si4": "4 Mn (2 at 2.43 and 2 at 2.46 Å), 2 Ti at 2.73 Å and 8 Si at 2.73 to 3.00 Å", "Si5": "3 Mn (1 at 2.36, 1 at 2.39 and 1 at 2.41 Å), 6 Si (1 at 2.36 and 5 at 2.83 to 3.00 Å) and 3 Ti (1 at 2.69 and 2 at 2.70 Å) [distorted icosahedron]"}, "lowest_mixture_of_other_formulas": [{"formula": "MnSi", "space_group": "P2_13", "share_of_atoms": 0.5, "formation_energy_eV_per_atom": -0.332, "structure_is_from": "the Materials Project"}, {"formula": "TiSi", "space_group": "Pnma", "share_of_atoms": 0.5, "formation_energy_eV_per_atom": -0.796, "structure_is_from": "the Materials Project"}], "energy_above_that_mixture_meV_per_atom": -16}, "structure": {"cell": {"a": 8.632, "b": 9.464, "c": 7.739}, "sites": [["Ti", "4g", 0.1683, 0.1802, 0], ["Ti", "8i", 0.1712, 0.4538, 0.2407], ["Mn", "4e", 0, 0, 0.2433], ["Mn", "8i", 0.0847, 0.7481, 0.2469], ["Si", "4g", 0.0385, 0.6198, 0], ["Si", "4g", 0.1292, 0.8972, 0], ["Si", "4h", 0.0411, 0.6232, 0.5], ["Si", "4h", 0.1223, 0.902, 0.5], ["Si", "8i", 0.1677, 0.1824, 0.3475]], "relaxed_in": "r²SCAN", "before_relaxation": {"source": "a calculated one from the Materials Project", "space_group": "Pbam", "cell": {"a": 8.659, "b": 9.473, "c": 7.709}, "sites": [["Ti", "4g", 0.1658, 0.1775, 0], ["Ti", "8i", 0.1703, 0.4536, 0.2393], ["Mn", "4e", 0, 0, 0.2434], ["Mn", "8i", 0.0845, 0.7482, 0.2485], ["Si", "4g", 0.0388, 0.6196, 0], ["Si", "4g", 0.1325, 0.8917, 0], ["Si", "4h", 0.0377, 0.6224, 0.5], ["Si", "4h", 0.1254, 0.8958, 0.5], ["Si", "8i", 0.1682, 0.1838, 0.3456]]}}, "notes_on_the_results": {"notes": ["The relaxed crystal is itself among the listed phases, one from the Materials Project, and the Materials Project or the COD lists a sample in its space group."]}, "run_times": {"relaxation_and_ground_state": ["The learned potential PET-OMat, first guess at the structure, which DFT may not use (48 atoms): 11 s on 4 vCPUs (AMD EPYC).", "r²SCAN single point, 19 runs: from 20 s (48 atoms, 72 k-points, light settings) to 2.5 min (48 atoms, 160 k-points, spin-polarised) on 16 vCPUs (AMD EPYC), summing to 25 min.", "r²SCAN relaxation, 3 runs (48 atoms, spin-polarised): from 92 s (72 k-points, 6 steps) to 3.2 min (54 k-points, 7 steps) on 16 vCPUs (AMD EPYC), summing to 7.6 min.", "r²SCAN single point, 3 runs (spin-polarised, light settings): from 3.6 min to 17 min (both of those: 48 atoms, 72 k-points) on 16 vCPUs (AMD EPYC), summing to 29 min.", "r²SCAN single point, 56 runs (spin-polarised, light settings): from 4.2 min to 36 min (both of those: 48 atoms, 72 k-points) on 32 vCPUs, summing to 11 h.", "r²SCAN single point, with its SCF unconverged, 47 runs (48 atoms, 72 k-points, spin-polarised, light settings): 8.9 to 28 min each on 16 vCPUs (AMD EPYC), summing to 13 h.", "r²SCAN single point with band energies (48 atoms, 160 k-points, bands at 90 k-points, spin-polarised): 5.9 min on 16 vCPUs (AMD EPYC).", "Together these used 592 vCPU-hours."]}}